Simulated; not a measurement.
{"formula": "C10H9N3O4", "space_group": "P-1", "property": "effective masses", "method": {"name": "r²SCAN+rVV10 without spin–orbit coupling or phonons, as the bare bands' conductivity masses, averaged over each edge's carriers at 300 K", "program": "The DFT code and BoltzTraP2 26.3.1"}, "notes": ["A carrier's mass is the harmonic mean over directions.", "The distance to the next band is the least at one k-point, among the states within 0.1 eV of the edge.", "A density-of-states mass gives the effective density of states at 300 K, and can lie under the conductivity mass where a band isn't parabolic.", "Values are capped at 50 mₑ. A heavier mass is only rough, and the interpolation's noise can make it far too light.", "Coordinates of k are in the reciprocal axes of the conventional cell.", "The remaining notes are on the crystal's structure and ground state.", "In a crystal of molecules, the gap in r²SCAN+rVV10 was typically 35 to 45% narrower than by G₀W₀ in our tests."], "structure": {"cell": {"a": 7.638, "b": 7.843, "c": 8.843, "alpha": 71.05, "beta": 89.16, "gamma": 73.31}, "sites": [["C", "2i", 0.0068, 0.2241, 0.4608], ["C", "2i", 0.0313, 0.1038, 0.7588], ["C", "2i", 0.054, 0.7579, 0.3946], ["C", "2i", 0.0758, 0.6388, 0.6834], ["C", "2i", 0.2012, 0.5961, 0.3975], ["C", "2i", 0.2723, 0.5616, 0.2582], ["C", "2i", 0.2776, 0.4581, 0.5485], ["C", "2i", 0.4107, 0.3994, 0.2712], ["C", "2i", 0.4179, 0.2919, 0.5604], ["C", "2i", 0.4823, 0.2631, 0.4222], ["H", "2i", 0.0469, 0.9151, 0.1366], ["H", "2i", 0.0347, 0.6486, 0.799], ["H", "2i", 0.1178, 0.1037, 0.4578], ["H", "2i", 0.2166, 0.6623, 0.1409], ["H", "2i", 0.2715, 0.387, 0.7953], ["H", "2i", 0.3974, 0.8631, 0.9343], ["H", "2i", 0.4112, 0.8654, 0.5721], ["H", "2i", 0.4646, 0.3753, 0.1635], ["H", "2i", 0.4718, 0.1882, 0.6772], ["O", "2i", 0.0942, 0.2755, 0.0078], ["O", "2i", 0.2615, 0.8963, 0.9252], ["O", "2i", 0.2967, 0.0793, 0.203], ["O", "2i", 0.3841, 0.2307, 0.9766], ["N", "2i", 0.2027, 0.0136, 0.7708], ["N", "2i", 0.2113, 0.4874, 0.685], ["N", "2i", 0.2557, 0.1931, 0.0651]], "relaxed_in": "r²SCAN+rVV10", "starting_structure": "a measured one from the Crystallography Open Database"}, "values": {"electron_mass_mₑ": 7.8, "electron_masses_by_direction_mₑ": {"at 5° from a": 3.4, "at 18° from the normal to the ac plane": 12, "at 2° from the normal to the ab plane": "over 50"}, "electron_density_of_states_mass_mₑ": 8.7, "effective_density_of_conduction_states_at_300_K_per_cm3": 6.4e+20, "conduction_bottom_at": "Γ", "distance_to_the_next_conduction_band_eV": 0.23, "hole_mass_mₑ": 17, "hole_masses_by_direction_mₑ": {"at 8° from a": 9.9, "at 9° from the normal to the ab plane": 20, "at 13° from b": 50}, "hole_density_of_states_mass_mₑ": 13, "effective_density_of_valence_states_at_300_K_per_cm3": 1.1e+21, "valence_top_at": "zone-boundary point k = (0, 0.5, 0.5)", "distance_to_the_next_valence_band_eV": 0.0}, "ground_state": {"method": "r²SCAN+rVV10", "program": "dft", "energy_above_hull_meV_per_atom": 417, "magnetic_order": "none"}, "notes_on_the_results": {"notes": ["Electrons, whose edge lies at Γ: 3.38 mₑ at 5° from a, 12.3 at 18° from the normal to the ac plane and 160 at 2° from the normal to the ab plane, with a harmonic mean of 7.83. Their density-of-states mass, with all bands and valleys, is 8.66 mₑ. At the edge's own wavevector, the next band lies 0.54 eV higher. Among the states within 0.1 eV of the edge, that vertical distance falls to about 0.23 eV.", "The remaining notes are on the crystal's structure and ground state.", "Its volume ends 7% smaller than in the measured structure from which it began. The calculation leaves out thermal and zero-point expansion."], "on_the_method": {"known_error": "We have no test on crystals of molecules or on bands as narrow as its electrons' and holes', whose masses depend strongly on the functional, and whose real carriers often hop as small polarons."}}, "run_times": {"this_property": ["r²SCAN+rVV10 single point with band energies, 5 runs (52 atoms, 3×3×3 k-mesh): from 8 s (bands at 21 k-points) to 57 s (bands at 320 k-points) on 16 vCPUs (Intel Xeon), summing to 3.0 min.", "BoltzTraP2, band interpolation and Boltzmann transport (52 atoms, 7 bands, 348 irreducible k-points): 4 s on 4 vCPUs (AMD EPYC).", "Together these used 49 vCPU-minutes."]}}